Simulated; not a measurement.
{"formula": "Ba2AlRuO6", "space_group": "R-3m", "property": "magnetocrystalline anisotropy and orbital moments", "method": {"name": "r²SCAN with spin–orbit coupling, in the projected form, by second variation", "program": "dft", "known_error": "On insulators with first-row d³ or high-spin d⁵ ions in our tests, it missed the measured anisotropy by up to 0.35 meV per magnetic atom. On eight of those in the DFT code, second variation missed by up to 0.13 meV, which was half of that crystal's measured value, and gave the wrong sign for one with a tiny anisotropy. r²SCAN has no unique form for spins that can tilt. On 60 random magnets with small cells, in the DFT code but with older PAW data and coarser k-meshes, the spin–orbit part in its multicollinear form, which we trust less, differed from the projected form's by a median of 21%, and had the other sign for 6. In the projected form, second variation came within 10% of self-consistent runs for 56 of the 58 of those that had both."}, "notes": ["With 4d and 5d ions we have set three insulators against measurements, whose sizes are uncertain by a factor of two or three. For SrRu₂O₆ and NaOsO₃ r²SCAN gave the measured easy axis, but a smaller size, by up to about five times, or fifteen with canting left out. For (NH₄)₂ReF₆, with rubidium standing in for its ammonium, it gave about twice the size that a powder's susceptibility suggests, and the other sign.", "The anisotropy is for 0 K, and includes the dipolar energy. We haven't tested the orbital moments against measurements.", "An element's sites are numbered as they come in the structure.", "The remaining notes are on the crystal's structure and ground state.", "r²SCAN can choose the wrong magnetic order, or give one to a crystal that really has none."], "caution": "Some of these results are doubtful; see the notes after them.", "values": {"anisotropy_constant_MJ_per_m3": -0.17, "anisotropy_energy_meV_per_magnetic_atom": -0.14, "easy_plane_at_right_angles_to": "c", "direction_is_clear_of_the_known_error": false, "orbital_moments_μB": {"spins along c": {"Ru": -0.009, "O1": 0.004, "O2": 0.005}, "spins along a": {"Ru": -0.013, "O1": 0.004, "O2": 0.003}}}, "structure": {"cell": {"a": 5.692, "c": 27.899}, "sites": [["Ba", "6c", 0, 0, 0.1286], ["Ba", "6c", 0, 0, 0.2857], ["Al", "3a", 0, 0, 0], ["Al", "3b", 0, 0, 0.5], ["Ru", "6c", 0, 0, 0.4084], ["O", "18h", 0.1487, 0.8513, 0.4563], ["O", "18h", 0.1635, 0.8365, 0.039]], "relaxed_in": "r²SCAN", "starting_structure": "a calculated one from the Alexandria database"}, "ground_state": {"method": "r²SCAN", "program": "dft", "energy_above_hull_meV_per_atom": 0, "magnetic_order": "antiferromagnetic"}, "notes_on_the_results": {"notes": ["In the calculated order, spins are opposed in all of the Ru–Ru pairs at 5.11 Å and in all at 5.32 Å. The real crystal's pattern can be another.", "Spin–orbit coupling is added to the collinear state by second variation. In r²SCAN the spin moments within atomic spheres are Ru ±1.48, O1 ±0.06, O2 ±0.19 μB. Without spin–orbit coupling, and on a rough k-mesh, the gap is about 1.3 eV.", "The spins come out lying in the plane at right angles to c. Along c they cost 0.137 meV per magnetic atom more, so K = −0.169 MJ/m³. In our tests on insulators semilocal functionals have missed by as much as this K, so which direction is easiest is in some doubt.", "In meV per magnetic atom, the energy along a less that along c is made of −0.118 from spin–orbit coupling in second variation and −0.019 from the dipolar fields between the atoms (without a sample's shape). Half the change in each element's spin–orbit energy is Ba +0.093, Al −0.002, Ru −0.226, O +0.014. That splits what two elements cause together equally between them, and would add up to the first part if second order were exact.", "Orbital moments are means over a site's atoms, projected on orthogonalised (Löwdin) atomic orbitals, in second variation, and positive where parallel to the atom's spin.", "The dipolar part is summed over the spin density of the run without spin–orbit coupling. It leaves out each atom's field on itself, taking an atom to be all the points that lie nearest to it. With touching spheres as the atoms, it would be −0.021 meV per magnetic atom, in place of −0.019.", "In its projected form, r²SCAN sees the spin density only along the direction that is being tested, so a tilt of the spins away from that direction has no exchange field.", "The finest k-mesh has 256 points, with a smearing of 0.05 eV. The directions are compared by their free energies at that smearing. The PAW data and the cutoff, of 594 eV, are the defaults of the DFT code.", "The remaining notes are on the crystal's structure and ground state.", "Without a U, the gap in r²SCAN of a compound with moments on an open d shell can be several times too narrow.", "The ground state leaves out spin–orbit coupling, which is strong on Ru, and can change or remove the moments, and with them the order and any gap."]}, "run_times": {"this_property": ["r²SCAN single point (20 atoms, 32 k-points, spin-polarised): 14 s on 4 vCPUs (Intel Xeon).", "NumPy and SciPy, dipolar sum over the spin density: 15 s on 4 vCPUs (Intel Xeon).", "r²SCAN single point with force-theorem magnetic anisotropy, continued from the converged state, 2 runs (20 atoms, 32 k-points, spin-polarised): 64 s and 2.2 min (256-point k-mesh for the non-self-consistent bands) on 4 vCPUs (Intel Xeon).", "Together these used 15 vCPU-minutes."]}}